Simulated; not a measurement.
{"formula": "CaLa2TiO6", "space_group": "P2_1/c", "property": "effective masses", "method": {"name": "r²SCAN without spin–orbit coupling or phonons, as the bare bands' conductivity masses, averaged over each edge's carriers at 300 K", "program": "The DFT code and BoltzTraP2 26.3.1", "known_error": "We have no test on bands as narrow as its holes', whose masses depend strongly on the functional, and whose real carriers often hop as small polarons, while in our tests the electrons' masses of 12 semiconductors were 8% off HSE06's."}, "notes": ["A carrier's mass is the harmonic mean over directions.", "The distance to the next band is the least at one k-point, among the states within 0.1 eV of the edge.", "Coordinates of k are in the reciprocal axes of the conventional cell.", "The remaining notes are on the crystal's structure and ground state.", "In a wide-gap oxide of Ti, V, Nb, Ta, Mo or W, the gap in r²SCAN is typically 0 to 15% below the measured edge of absorption, by our tests."], "values": {"electron_mass_mₑ": 2.4, "electron_masses_by_direction_mₑ": {"along b": 1.8, "at 11° from c": 2.7, "at 11° from the normal to the bc plane": 3.5}, "electron_density_of_states_mass_mₑ": 2.3, "effective_density_of_conduction_states_at_300_K_per_cm3": 8.8e+19, "conduction_bottom_at": "Γ", "distance_to_the_next_conduction_band_eV": 0.0, "hole_mass_mₑ": 4.1, "hole_masses_by_direction_mₑ": {"at 13° from a": 3.2, "along b": 4.1, "at 13° from the normal to the ab plane": 6.0}, "hole_density_of_states_mass_mₑ": 11, "effective_density_of_valence_states_at_300_K_per_cm3": 9.1e+20, "valence_top_at": "near k = (0.06, 0.42, −0.28)", "distance_to_the_next_valence_band_eV": 0.0}, "structure": {"cell": {"a": 5.677, "b": 5.876, "c": 9.906, "beta": 124.73}, "sites": [["Ca", "2a", 0, 0, 0], ["La", "4e", 0.2616, 0.0514, 0.7481], ["Ti", "2d", 0.5, 0, 0.5], ["O", "4e", 0.164, 0.0421, 0.2707], ["O", "4e", 0.2713, 0.6818, 0.0517], ["O", "4e", 0.3837, 0.2202, 0.0619]], "relaxed_in": "r²SCAN", "starting_structure": "a calculated one from the Alexandria database"}, "ground_state": {"method": "r²SCAN", "program": "dft", "energy_above_hull_meV_per_atom": 6, "magnetic_order": "none"}, "run_times": {"this_property": ["r²SCAN single point with band energies, 5 runs (20 atoms, 36 k-points): from 12 s (bands at 63 k-points) to 31 s (bands at 320 k-points) on 16 vCPUs, summing to 2.0 min.", "r²SCAN single point with band energies (20 atoms, 36 k-points, bands at 1 k-point): 9 s on 4 vCPUs (AMD EPYC).", "BoltzTraP2, band interpolation and Boltzmann transport (20 atoms, 13 bands, 568 irreducible k-points): 11 s on 4 vCPUs (AMD EPYC).", "Together these used 34 vCPU-minutes."]}}